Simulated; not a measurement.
{"formula": "KOs2O6", "space_group": "Fd-3m", "property": "relaxed structure and ground state", "method": {"name": "PBEsol", "program": "dft", "in_general": "The crystal is relaxed with density functional theory in a plane-wave PAW code, using PBEsol, a GGA functional, with spin. DFT starts from a learned potential's guess (PET-MAD or PET-OMat) where that lies near the starting structure, and from the starting structure too where the guess goes far. A few collinear magnetic orders are tried wherever a moment survives, and the relaxation keeps the starting symmetry unless such an order lowers it. All this is at 0 K, for perfectly ordered crystals, without zero-point energy, spin–orbit coupling, a Hubbard U or long-range dispersion forces."}, "structure": {"origin_choice": 2, "cell": {"a": 10.092}, "sites": [["K", "8a", 0.125, 0.125, 0.125], ["Os", "16d", 0.5, 0.5, 0.5], ["O", "48f", 0.4347, 0.125, 0.125]], "relaxed_in": "PBEsol", "starting_structure": "a measured one from the Crystallography Open Database", "before_relaxation": {"space_group": "Fd-3m", "origin_choice": 2, "cell": {"a": 10.086}, "sites": [["K", "8a", 0.125, 0.125, 0.125], ["Os", "16d", 0.5, 0.5, 0.5], ["O", "48f", 0.436, 0.125, 0.125]]}}, "values": {"volume_Å3_per_atom": 14.28, "density_g_per_cm3": 6.66, "formation_energy_eV_per_atom": -1.266, "band_gap_eV": 0.0, "magnetic_order": "none"}, "measured": ["Measured at an unlisted temperature: a = 10.086 Å (Journal of Solid State Chemistry 179, 336, 2006; COD 1529026). The relaxed volume is 0.2% larger. In the measured cell, the relaxed fractional coordinates put every atom within 0.02 Å of its measured place."], "notes_on_the_results": {"notes": ["Relaxed KOs₂O₆: space group Fd-3m, 18 atoms in the primitive cell, 14.28 Å³ per atom, 6.66 g/cm³", "Neighbours: K has 18 O (6 at 3.13 and 12 at 3.62 Å). Os has 6 O at 1.90 Å [OsO₆ octahedron]. O has 2 Os at 1.90 Å (139° apart) and 3 K (1 at 3.13 and 2 at 3.62 Å). The shortest Os–Os distance is 3.57 Å.", "Formation energy: −1.266 eV per atom, from bcc K (space group Im-3m), hcp Os (space group P6_3/mmc) and O₂ molecules.", "Magnetism: no moments. No lower state came from starting with parallel or opposed spins.", "Band gap (PBEsol): none, as the valence and conduction bands overlap, by at least 0.55 eV. The density of states at the Fermi level, averaged over about 0.1 eV, is 0.29 per eV per atom."]}, "run_times": {"this_calculation": ["PBEsol single point, 9 runs: from 5 s (18 atoms, 4×4×4 k-mesh, light settings) to 28 s (36 atoms, 32 k-points, spin-polarised, light settings) on 4 vCPUs (AMD EPYC), summing to 1.8 min.", "PBEsol relaxation (18 atoms, 6×6×6 k-mesh, 4 steps): 9 s on 4 vCPUs (AMD EPYC).", "PBEsol single point with band energies, 3 runs (18 atoms, 6×6×6 k-mesh): from 9 s (bands at 19 k-points) to 10 s (bands at 47 k-points) on 4 vCPUs (AMD EPYC), summing to 28 s.", "PBEsol single point with band energies (18 atoms, 6×6×6 k-mesh, bands at 133 k-points): 12 s on 16 vCPUs (AMD EPYC).", "Together these used 13 vCPU-minutes."]}}